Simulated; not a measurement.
{"formula": "FrAs4O6At", "space_group": "P6/mmm", "property": "refractive index and optical absorption", "method": {"name": "r²SCAN+rVV10 by independent particles, moved to HSE06's gap, without excitons, local fields, phonons or spin–orbit coupling", "program": "dft", "known_error": "In our tests on 54 crystals with direct gaps over 1.2 eV, it missed the refractive index measured below the gap by 3% on average, while Abbe numbers were about a quarter too high, and absorption near the edge was often only half the measured."}, "notes": ["If p, d or f levels of At form a band edge, spin–orbit coupling mixes them, which can shrink the spread between polarisations.", "The onsets share the error of HSE06's gap. We have no test against measurement on compounds of Po or At, and in our tests on 56 of Tl, Pb or Bi, HSE06 without spin–orbit coupling missed the measured gap by 0.5 eV on average, and was usually too wide.", "The remaining notes are on the crystal's structure and ground state.", "Nearly all the compounds of At and Fr from which the hull is built are copies of like elements' compounds, so a missing competing phase is likelier than usual.", "Spin–orbit coupling, left out unless a result names it, is strong in At. In our r²SCAN tests it raised four astatides' formation energies by 0.2 eV per At atom, lowered KAtF₄'s by as much, and narrowed the astatides' gaps by up to 0.9 eV.", "The gap in r²SCAN+rVV10 is typically 20 to 30% too narrow, by our tests.", "With spin–orbit coupling a gap in r²SCAN+rVV10 is usually too narrow, so it needn't be nearer the real one than the gap without."], "caution": "Some of these results are doubtful; see the notes after them.", "values": {"refractive_index_at_long_wavelengths": 2.11, "electronic_permittivity": 4.44, "refractive_index_at_589_nm": 2.2, "refractive_index_at_589_nm_by_polarisation": {"across c": 2.26, "along c": 2.07}, "birefringence_at_long_wavelengths": 0.155, "birefringence_at_589_nm": 0.19, "abbe_number": 16, "onset_of_direct_absorption_at_1_per_μm_eV": 3.74, "onset_above_band_gap_eV": 0.54, "onset_of_direct_absorption_at_10_per_μm_eV": 3.82, "direct_absorption_at_589_nm_per_μm": 0, "efficiency_of_an_ideal_solar_cell_0.5_μm_thick_by_direct_absorption_percent": 0.3}, "structure": {"cell": {"a": 5.308, "c": 9.965}, "sites": [["Fr", "1a", 0, 0, 0], ["As", "4h", "1/3", "2/3", 0.299], ["O", "6i", 0.5, 0, 0.2016], ["At", "1b", 0, 0, 0.5]], "relaxed_in": "r²SCAN+rVV10", "starting_structure": "a guess, made by putting other elements into another crystal's structure, with its cell estimated from like compounds, by learned potentials and a fit to DFT's volumes"}, "ground_state": {"method": "r²SCAN+rVV10", "program": "dft", "energy_above_hull_meV_per_atom": 0, "magnetic_order": "none"}, "notes_on_the_results": {"notes": ["Every transition is moved up by 0.54 eV, which makes the least direct gap 3.74 eV, as in HSE06. The band gap in HSE06 is 3.20 eV, and without phonons nothing is absorbed between the two.", "The transition across r²SCAN+rVV10's least direct gap, at M, is allowed: its Kane energy 2|p|²/m is 2.88 eV, as a mean over polarisations (4.3 across c and 0.00 along c).", "Some polarisation reaches 1 per μm at 3.74 eV, and at 3.86 eV all of them do, a spread of 0.12 eV. By axis, it is first reached at 3.74 eV across c and 3.86 eV along c.", "Up to 11 eV, the mean ε₂, smoothed by 0.1 eV, has peaks of 3.5 at 4.1 eV, 9.9 at 5.2 eV, 5.1 at 6.8 eV and 3.0 at 9.2 eV.", "Sunlight (AM1.5G) offers 1.1 mA/cm² above the band gap of 3.20 eV, of which a film 500 nm thick on a mirror, with no reflection at its front, absorbs 0.1 by direct transitions. With only the radiative loss of a perfect absorber with that gap, a film's efficiency would be 0.3%. With so indirect a gap a real film also absorbs with a phonon's help, as silicon does, and could be far more efficient.", "Spin–orbit coupling, which is left out, narrows the least direct gap by 0.33 eV, and may move the onsets by as much. A solar cell's efficiency could be far from this one."]}, "run_times": {"this_property": ["HSE06 single point with band energies (12 atoms, 75 k-points, bands at 5 k-points): 29 s on 32 vCPUs (AMD EPYC).", "r²SCAN+rVV10 single point with independent-particle optics, 2 runs (12 atoms, 81 k-points): 37 s (1 k-point for the optics, 23 empty bands) and 6.7 min (47 empty bands, k·p interpolation between the k-points) on 4 vCPUs (Intel Xeon).", "Together these used 45 vCPU-minutes."]}}